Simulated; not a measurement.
{"formula": "LiOH·H2O", "space_group": "C2/m", "property": "lattice thermal conductivity", "of": {"temperature_K": 300}, "method": {"name": "the phonons' Boltzmann equation with three-phonon, four-phonon and isotope scattering, and wave-like tunnelling between branches, on forces from r²SCAN+rVV10", "program": "The DFT code, and phono3py 4.13, with our own scripts for the force constants, the four-phonon rates and the isotopes' scattering", "known_error": "In our test of r²SCAN+rVV10 near 300 K on 14 crystals of layers or chains, and none of molecules, it was typically a factor of 1.4 from the measured value, and mostly too high. None of those was a metal or a magnet, or held hydrogen. Our first tests had four-phonon rates from the quartic constants alone. With this record's method, on r²SCAN's or r²SCAN+rVV10's forces from the DFT code, 68 crystals' conductivities near 300 K lay a median of 12% above their measured values, and missed them by a factor of 1.3 on average. Most of those have no molecular ion."}, "notes": ["The conductivity is a mean over directions, for the perfect lattice as it is at 0 K, whether or not that survives to this temperature.", "The force constants were fitted to the forces in 118 randomly displaced supercells, with Born charges found by perturbation theory with r²SCAN.", "Across weak bonds the value is the least sure: in three layered crystals, other random supercells moved it by 11 to 24%, and the ratio of the best direction to the worst by up to 37%.", "The strongest bonds set the cubic forces' share, which says little of a loosely held atom.", "The carriers' medians are weighted by the heat that each mode carries, and that of the free path needn't be the product of the other two. These medians follow whichever modes still carry the heat, so more scattering can raise them.", "Branches are counted from the lowest at each wavevector.", "The phonons' mesh has 650 wavevectors, and a listed mode's share of the heat is that of all its equivalent wavevectors together. The modes nearest Γ also stand for the longer waves that the mesh misses, so their shares, and those of the lowest frequencies, depend on the mesh.", "Tunnelling between branches is in the conductivity, and is left out of the shares of the heat and of the medians.", "The grains' walls are taken to scatter every phonon. The values by axis within one grain have the bulk crystal's tunnelling.", "Hydrogen's zero-point motion is large, and its effect on the force constants is left out. In our test, r²SCAN gave LiH 1.5 times its measured conductivity, and NaH 3 times a pressed pellet's.", "An element's sites are numbered in the order in which the structure lists them.", "Wavevectors q are in the reciprocal axes of the conventional cell.", "The remaining notes are on the crystal's structure and ground state.", "The gap in r²SCAN+rVV10 is typically 20 to 30% too narrow, by our tests."], "caution": "The crystal's structure or ground state is in some doubt; see the notes after the results.", "values": {"conductivity_W_per_m_K": 6.9, "conductivity_by_axis_W_per_m_K": {"a": 6.2, "b": 7.0, "c": 6.4}, "principal_conductivities_W_per_m_K": [5.2, 7.0, 8.5], "isotopically_pure_conductivity_W_per_m_K": 6.9, "conductivity_in_100_nm_grains_W_per_m_K": 5.8, "conductivity_by_axis_within_one_100_nm_grain_W_per_m_K": {"a": 5.2, "b": 5.8, "c": 5.5}, "frequency_below_which_heat_is_carried_in_100_nm_grains_cm-1": {"50%": 114, "90%": 244}, "percent_of_heat_by_the_lowest_three_branches_in_100_nm_grains": 62, "lattice_thermal_diffusivity_mm2_per_s": 2.5, "isochoric_heat_capacity_MJ_per_m3_K": 2.78, "heat_carriers": {"median_free_path_nm": 10, "median_speed_km_per_s": 3.2, "median_lifetime_ps": 3.1, "percent_of_heat_capacity_that_carries_half_the_heat": 3.4}, "frequency_below_which_heat_is_carried_cm-1": {"50%": 103, "90%": 231}, "percent_of_heat_by_frequency_cm-1": {"0 to 50": 14, "50 to 100": 35, "100 to 150": 25, "150 to 200": 12, "200 to 250": 6, "250 to 300": 3, "over 300": 4}, "percent_of_heat_by_branch": {"1": 24, "2": 22, "3": 21, "4": 9, "5": 6, "6": 4, "7 to 36": 13}, "modes_that_carry_the_most_heat": [{"branch": 3, "at": "q = (0, 1/5, 0)", "equivalent_wavevectors": 2, "frequency_cm-1": 57, "speed_km_per_s": 6.9, "lifetime_ps": 16, "percent_of_heat": 3.1}, {"branch": 3, "at": "q = (1/5, 0, 0)", "equivalent_wavevectors": 2, "frequency_cm-1": 66, "speed_km_per_s": 6.5, "lifetime_ps": 9.8, "percent_of_heat": 1.9}, {"branch": 3, "at": "q = (0, 0, 1/13)", "equivalent_wavevectors": 2, "frequency_cm-1": 51, "speed_km_per_s": 5.6, "lifetime_ps": 14, "percent_of_heat": 1.8}, {"branch": 3, "at": "q = (0, 1/5, 1/13)", "equivalent_wavevectors": 4, "frequency_cm-1": 78, "speed_km_per_s": 6.2, "lifetime_ps": 5.5, "percent_of_heat": 1.5}, {"branch": 3, "at": "q = (1/5, 0, −1/13)", "equivalent_wavevectors": 2, "frequency_cm-1": 54, "speed_km_per_s": 5.1, "lifetime_ps": 12, "percent_of_heat": 1.4}, {"branch": 1, "at": "q = (0, 1/5, 1/13)", "equivalent_wavevectors": 4, "frequency_cm-1": 36, "speed_km_per_s": 3.1, "lifetime_ps": 18, "percent_of_heat": 1.3}, {"branch": 3, "at": "q = (1/5, 1/5, −1/13)", "equivalent_wavevectors": 4, "frequency_cm-1": 75, "speed_km_per_s": 5.3, "lifetime_ps": 6.1, "percent_of_heat": 1.3}, {"branch": 1, "at": "q = (1/5, 0, 0)", "equivalent_wavevectors": 2, "frequency_cm-1": 24, "speed_km_per_s": 2.6, "lifetime_ps": 39, "percent_of_heat": 1.3}], "heat_capacity_weighted_anharmonic_linewidth_percent_of_frequency": 2.9, "cubic_forces_at_classical_thermal_displacements_percent_of_harmonic": 24, "four_phonon_percent_of_heat_carrying_phonons_scattering": 12, "tunnelling_percent_of_conductivity": 9}, "structure": {"cell": {"a": 7.25, "b": 8.208, "c": 3.127, "beta": 109.18}, "sites": [["Li", "4g", 0, 0.1524, 0], ["O", "4h", 0, 0.2934, 0.5], ["O", "4i", 0.2158, 0, 0.0976], ["H", "4i", 0.2396, 0, 0.8108], ["H", "8j", 0.1127, 0.3686, 0.6457]], "relaxed_in": "r²SCAN+rVV10", "starting_structure": "a measured one from the Crystallography Open Database"}, "ground_state": {"method": "r²SCAN+rVV10", "program": "dft", "energy_above_hull_meV_per_atom": 0, "magnetic_order": "none"}, "notes_on_the_results": {"notes": ["The isotopes' scattering is by Tamura's formula, with each atom's density of modes from our own sum over 27,777 wavevectors, in place of phono3py's widths.", "The four-phonon rates are our own sum of the golden rule. Beside the quartic constants, their amplitude has the cubic ones in second order, which cancel much of the quartic term where stiff bonds swing.", "Resonances, which the three-phonon rates already count, are subtracted from the four-phonon ones, and a rate that then falls below zero is set to zero.", "The direction of the lowest principal value lies 34° from a.", "The conductivity would be 14% higher without four-phonon scattering, and 2% lower in the relaxation-time approximation.", "Our own correction for the longest sound waves, which phono3py's mesh samples poorly, gives 10% of the conductivity.", "Tunnelling isn't calculated again for the mean values without four-phonon scattering, with one isotope of each element and in grains, but is held at 0.61 W/(m K).", "By the fitted force constants, the lowest optical mode at Γ is 81 cm⁻¹, with 84% of its kinetic energy on O (42% on O1 and 41% on O2); and the lowest mode of the waves that double the cell, at q = (1/2, 1/2, 0), is 69 cm⁻¹, moving the atoms mostly along c, with 77% of its kinetic energy on O (43% on O1 and 34% on O2) and 18% on Li.", "A separate calculation of its harmonic spectrum, by frozen waves, found no imaginary mode at its own wavevectors.", "The remaining notes are on the crystal's structure and ground state.", "Learned potentials relaxed some other structures of this formula and put them higher, and DFT didn't calculate them, so one may still be lower."]}, "run_times": {"this_property": ["Drawing of randomly displaced supercells: 2 s on 4 vCPUs (AMD EPYC).", "r²SCAN+rVV10 single point, 80 runs: from 5 s (60 atoms, 2×2×2 k-mesh) to 10 s (60 atoms, 12 k-points) on 16 vCPUs (AMD EPYC), summing to 8.7 min.", "r²SCAN+rVV10 single point, 42 runs: from 6 s (36 atoms, 12 k-points) to 12 s (60 atoms, 6 k-points) on 4 vCPUs (AMD EPYC), summing to 5.6 min.", "r²SCAN DFPT permittivity and Born charges with their ground state (12 atoms, 112 k-points, further k-points of its own for the field's response): 8 s on 16 vCPUs (AMD EPYC).", "phono3py and our own script, phonon Boltzmann transport with three-phonon scattering and randomly sampled four-phonon processes, after a fit of force constants to given forces (12 atoms, 650 three-phonon q-points): 28 min on 16 vCPUs (AMD EPYC).", "Together these used 10 vCPU-hours."]}}